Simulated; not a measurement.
{"formula": "SrHfO3", "space_group": "Pnma", "property": "band gap", "method": {"name": "HSE06, without phonons or spin–orbit coupling, but for the values that name the coupling", "program": "dft"}, "notes": ["The change that spin–orbit coupling makes to the gap is from HSE06 made self-consistent with it.", "Coordinates of k are in the reciprocal axes of the conventional cell."], "values": {"band_gap_eV": 5.86, "gap_type": "direct", "valence_top_at": "Γ", "conduction_bottom_at": "Γ", "least_direct_gap_eV": 5.86, "band_gap_with_spin_orbit_eV": 5.75, "least_direct_gap_with_spin_orbit_eV": 5.75}, "measured": ["Measured on SrHfO3 (Pnma): band gap 6.1 eV (film, spectroscopic ellipsometry)."], "structure": {"cell": {"a": 5.798, "b": 8.164, "c": 5.769}, "sites": [["Sr", "4c", 0.0264, 0.25, 0.4943], ["Hf", "4a", 0, 0, 0], ["O", "4c", 0.4848, 0.25, 0.5696], ["O", "8d", 0.2178, 0.5365, 0.7176]], "relaxed_in": "r²SCAN", "starting_structure": "a calculated one from the Materials Project"}, "ground_state": {"method": "r²SCAN", "program": "dft", "energy_above_hull_meV_per_atom": 0, "band_gap_eV": 4.78, "band_gap_with_spin_orbit_eV": 4.67, "magnetic_order": "none"}, "notes_on_the_results": {"notes": ["The valence bands are as high at the zone-boundary point k = (0.5, 0, 0.5), to within 0.01 eV."], "on_the_method": {"known_error": "In our tests on crystals other than halides to which it gave 4 to 6 eV, HSE06 missed 14 measured band gaps by 0.4 eV on average, nearly always too narrow, and 28 edges of absorption by as much, either way."}}, "run_times": {"this_property": ["HSE06 single point with band energies, 2 runs (20 atoms): 49 s (24 k-points, bands at 2 k-points) and 57 s (18 k-points, bands at 1 k-point) on 16 vCPUs.", "HSE06+SOC single point with band energies (20 atoms, 18 k-points, bands at 1 k-point): 3.1 min on 32 vCPUs (AMD EPYC).", "Together these used 2.1 vCPU-hours."]}}